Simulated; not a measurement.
{"formula": "La3CoAg", "space_group": "C2/m", "property": "plasma frequency and Fermi velocity", "method": {"name": "r²SCAN", "program": "The DFT code and BoltzTraP2 26.3.1", "known_error": "In our tests on 28 metals, its plasma frequencies missed the measured ones by 13% in the median and were mostly too high, most of all in the magnets Fe and FeSn, at 1.7 and 2.6 times the measured."}, "notes": ["BoltzTraP2 interpolated the bands from 4348 irreducible k-points. The sums over the Fermi surface are at 300 K, without spin–orbit coupling. The plasma frequency is Drude's, unscreened. All electrons are taken to have one mean free path λ, which isn't calculated. Correlations that make electrons heavier are left out.", "The remaining notes are on the crystal's structure and ground state.", "r²SCAN puts the magnetic metals Cr, Fe and Co too low in energy beside many of their compounds, so one that has been made can seem unstable, most of all where that element is among its competing phases."], "caution": "The crystal's structure or ground state is in some doubt; see the notes after the results.", "values": {"plasma_frequency_eV": 2.07, "rms_fermi_velocity_1e5_m_per_s": 2.54, "resistivity_times_mean_free_path_1e-16_ohm_m2": 31.6, "lowest_plasma_frequency_eV": 1.82, "highest_plasma_frequency_eV": 2.39, "resistivity_times_mean_free_path_along_best_axis_1e-16_ohm_m2": 26.3, "resistivity_times_mean_free_path_along_worst_axis_1e-16_ohm_m2": 37.8}, "structure": {"cell": {"a": 12.39, "b": 5.495, "c": 9.114, "beta": 115.03}, "sites": [["La", "4i", 0.0971, 0, 0.2416], ["La", "4i", 0.1674, 0, 0.6571], ["La", "4i", 0.3754, 0, 0.0917], ["Co", "4i", 0.1274, 0, 0.9406], ["Ag", "4i", 0.4024, 0, 0.5421]], "relaxed_in": "r²SCAN", "starting_structure": "a calculated one from the Alexandria database"}, "ground_state": {"method": "r²SCAN", "program": "dft", "energy_above_hull_meV_per_atom": 67, "magnetic_order": "none"}, "notes_on_the_results": {"notes": ["The plasma frequency is 2.39 eV at 7° from c, 1.95 at 7° from the normal to the bc plane and 1.82 along b, with a root mean square of 2.07. On their own k-mesh, these sums have 0.71 states per eV and atom at the Fermi level.", "The resistivity times λ is 26.3 × 10⁻¹⁶ Ω m² at 11° from c, 32.8 at 11° from the normal to the bc plane and 37.8 along b, with a harmonic mean of 31.6.", "The remaining notes are on the crystal's structure and ground state.", "The crystal lies 67 meV per atom above another structure of this formula, one built by analogy with a form of La₃RuAg, in space group Pnma."]}, "run_times": {"this_property": ["r²SCAN single point with band energies, 13 runs (10 atoms, 192 k-points): from 18 s (bands at 85 k-points) to 61 s (bands at 1,087 k-points) on 16 vCPUs, summing to 9.8 min.", "BoltzTraP2, band interpolation and Boltzmann transport, 4 runs (10 atoms): from 3 s (7 bands, 85 irreducible k-points) to 10 s (7 bands, 1,593 irreducible k-points) on 4 vCPUs, summing to 21 s.", "BoltzTraP2, band interpolation and Boltzmann transport (10 atoms, 7 bands, 4,348 irreducible k-points): 59 s on 32 vCPUs (AMD EPYC).", "Together these used 3.2 vCPU-hours."]}}